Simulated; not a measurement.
{"formula": "Mg2AgZn2", "space_group": "C2/c", "property": "orbital make-up of the electronic states", "method": {"name": "r²SCAN, with Löwdin's projections of the states", "program": "our DFT code", "known_error": "In our tests on 61 crystals, our DFT code and VASP agreed within 0.05 eV on a centre and 1 point on a share nine times in ten, but another choice of orbitals often changes a share by 10 to 60% of itself, and typically moves a centre by 0.1 eV, or by 0.3 for an early metal's d and 0.7 for a metal's p."}, "notes": ["Our DFT code projects the states on free atoms' orbitals, made orthogonal by Löwdin's method, and our own script averages over energy, so counts and shares are approximate.", "A shell's centre is the mean energy of the middle 80% of its filled states, over all its element's atoms, and its marks are the means around their 10% and 90% points. Its count includes its share of the bonds, so a formally empty shell has one too.", "In our tests against measurement (in arXiv:1505.05245 and arXiv:2007.11150), r²SCAN put the d states of Zn and Cd 1.6 to 3.2 eV too high.", "Energies are from the Fermi level, and states are counted down to −12 eV, or −17 for Zn 3d. A shell may have gaps between its marks, so its centre is a mean and needn't be a level. Weight in a distant band can pull a mark far out, and the centre too.", "Densities of states are of both spins, and are converged to about 5%, except beside narrow peaks and in dips. Those at the Fermi level are averaged over about 0.1 eV, so beside a steep edge they take in its tail."], "caution": "Some of these results are doubtful; see the notes after them.", "values": {"filled_shells": {"Ag 4d": {"electrons_per_atom": 9.9, "centre_eV": -5.48, "lower_mark_eV": -6.3, "upper_mark_eV": -4.8}, "Zn 3d": {"electrons_per_atom": 10.0, "centre_eV": -7.71, "lower_mark_eV": -8.0, "upper_mark_eV": -7.3}}, "states_at_the_fermi_level_per_eV_per_atom": 0.26, "mean_states_per_eV_per_atom_in_ranges_from_the_fermi_level": {"−1.5 to 0 eV": 0.31, "−0.3 to 0 eV": 0.29, "0 to 0.3 eV": 0.25, "0 to 1.5 eV": 0.26}, "shares_at_the_fermi_level_percent": {"Ag 4d": 2, "Zn 3d": 1, "the rest": 97}, "states_at_the_fermi_level_per_eV_per_atom_of_its_element": {"Ag 4d": 0.025, "Zn 3d": 0.004}}, "structure": {"cell": {"a": 9.28, "b": 5.352, "c": 7.449, "beta": 109.18}, "sites": [["Mg", "8f", 0.1674, 0.1296, 0.1415], ["Ag", "4e", 0, 0.7404, 0.25], ["Zn", "8f", 0.1199, 0.3565, 0.4775]], "relaxed_in": "r²SCAN", "starting_structure": "a calculated one from the Alexandria database"}, "ground_state": {"method": "r²SCAN", "program": "our DFT code", "energy_above_hull_meV_per_atom": 74, "magnetic_order": "none"}, "notes_on_the_results": {"notes": ["Within 1.5 eV of the Fermi level the density of states, per eV and atom and averaged over about 0.1 eV, is highest (0.33) at −0.90 eV. Within 1.5 eV of the Fermi level it is lowest (0.23) at +0.70 eV.", "The rest of the states lies in shells that aren't named, such as most elements' outer s, or in no orbital, as between the atoms. At the Fermi level it is so large that the named shells are a poor description. Most metals' empty p shells aren't projected on, so their neighbours' counts and shares take in part of that weight."]}, "run_times": {"this_property": ["Our DFT code, r²SCAN single point with density of states (10 atoms, 320 k-points, 2,250-point k-mesh for the density of states): 33 s on 16 vCPUs (AMD EPYC)."]}}